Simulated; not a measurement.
{"formula": "Tl5Pb3Cl12", "space_group": "P-62m", "property": "relaxed structure and formation energy", "method": {"name": "r²SCAN+rVV10", "program": "dft"}, "notes": ["A learned potential took the relaxation's first steps, and DFT finished it. No distortion of lower symmetry was looked for, except any that an order of spins or orbitals brings, so the crystal may be unstable against one.", "The hull is built from a list of measured and predicted phases of these elements, in the same method. Most of those were relaxed by a learned potential and then loosely by DFT, which in a few left the potential's cell as it was.", "Without spin–orbit coupling, which lowers free atoms of Tl, Pb, Bi and Po, the cohesive energy is too high.", "The states at the Fermi level are averaged over about 0.1 eV.", "A label such as Tl1 counts that element's sites, in the structure's order.", "The formation energy is relative to hcp Tl, fcc Pb and Cl₂ molecules.", "Our list of phases has no other structure of this formula, so none was compared."], "caution": "Some of these results are doubtful; see the notes after them.", "structure": {"cell": {"a": 12.615, "c": 4.323}, "sites": [["Tl", "2c", "1/3", "2/3", 0], ["Tl", "3f", 0.2878, 0, 0], ["Pb", "3g", 0.6738, 0, 0.5], ["Cl", "3f", 0.5271, 0, 0], ["Cl", "3f", 0.8291, 0, 0], ["Cl", "6k", 0.191, 0.4549, 0.5]], "relaxed_in": "r²SCAN+rVV10", "before_relaxation": {"source": "a calculated one from the Alexandria database", "space_group": "P-62m", "cell": {"a": 13.187, "c": 4.401}, "sites": [["Tl", "2c", "1/3", "2/3", 0], ["Tl", "3f", 0.2919, 0, 0], ["Pb", "3g", 0.6707, 0, 0.5], ["Cl", "3f", 0.5295, 0, 0], ["Cl", "3f", 0.8137, 0, 0], ["Cl", "6k", 0.2004, 0.4502, 0.5]]}}, "values": {"formation_energy_eV_per_atom": -1.249, "energy_above_hull_meV_per_atom": 69, "cohesive_energy_eV_per_atom": 3.09, "band_gap_eV": 0.0, "states_at_fermi_level_per_eV_per_atom": 0.5, "unenhanced_sommerfeld_coefficient_mJ_per_K2_per_mol_of_atoms": 1.17, "density_g_per_cm3": 5.77, "volume_Å3_per_atom": 29.79, "magnetic_order": "none", "formation_energy_with_spin_orbit_eV_per_atom": -1.158, "band_gap_with_spin_orbit_eV": 0.0, "states_at_fermi_level_with_spin_orbit_per_eV_per_atom": 0.5, "dimensions_of_bonding": 3, "is_polar": false, "nearest_neighbours_Å": {"Pb–Cl": 2.85, "Tl–Cl": 3.02}, "neighbours": {"Tl1": "9 Cl (6 at 3.20 and 3 at 3.66 Å)", "Tl2": "7 Cl (1 at 3.02, 4 at 3.14 and 2 at 3.16 Å)", "Pb": "6 Cl (2 at 2.85, 2 at 2.88 and 2 at 2.92 Å) [PbCl₆ octahedron, angles 83 to 99°]", "Cl1": "2 Pb at 2.85 Å and 3 Tl (1 at 3.02 and 2 at 3.66 Å)", "Cl2": "2 Pb at 2.92 Å and 2 Tl at 3.16 Å", "Cl3": "1 Pb at 2.88 Å and 4 Tl (2 at 3.14 and 2 at 3.20 Å)"}, "lowest_mixture_of_other_formulas": [{"formula": "TlPb2Cl5", "space_group": "P2_1/c", "share_of_atoms": 0.6, "formation_energy_eV_per_atom": -1.416, "structure_is_from": "the Materials Project"}, {"formula": "Tl2Cl3", "space_group": "Pnma", "share_of_atoms": 0.25, "formation_energy_eV_per_atom": -1.147, "structure_is_from": "the Materials Project"}, {"formula": "TlCl", "space_group": "Pm-3m", "share_of_atoms": 0.15, "formation_energy_eV_per_atom": -1.214, "structure_is_from": "the Materials Project"}], "energy_above_that_mixture_meV_per_atom": 69}, "notes_on_the_results": {"notes": ["The values with spin–orbit coupling rest on a further run, with no atom moved. All the others leave it out. In our tests on four compounds of Pb, formation energies lay 0.12 eV per atom below measured enthalpies on average without the coupling, and 0.03 below with it. The coupling's change in the states at the Fermi level is only rough, above all near a band's edge, since its tetrahedra aren't corrected for the bands' curvature. The states vary steeply with energy near the Fermi level, so their average can be far from the density at that level itself.", "Through its 9 Cl, Tl1 shares faces with 5 Tl, edges with 6 Pb, and corners with 9 Tl. Through its 7 Cl, Tl2 shares faces with 2 Tl, edges with 2 Tl and 4 Pb, and corners with 6 Tl and 2 Pb. Through its 6 Cl, Pb shares edges with 8 Tl and 2 Pb, and corners with 2 Tl.", "No moments survive from a start with parallel spins.", "In our runs, under 1% of the halogen-rich crystals that began from a measured structure were metals without moments. So the real crystal may distort, split its valences or take moments, and have a gap, though HSE06 seldom opened one in such a metal's own structure."], "on_the_method": {"known_error": "On compounds with a large volume per atom in our tests, it missed measured formation enthalpies by 0.06 eV per atom and volumes by 1.7% on average. Its competing phases and elements may have used any of our builds. Put on one zero, their energies agreed within 0.13 meV per atom in nine of ten, but about one magnetic run in fifty ended in another state."}}, "run_times": {"relaxation_and_ground_state": ["The learned potential PET-MAD, first guess at the structure, which DFT may not use (20 atoms): 15 s on 4 vCPUs (AMD EPYC).", "r²SCAN+rVV10 single point, 2 runs (20 atoms): 27 s (63 k-points, light settings) and 46 s (24 k-points, spin-polarised) on 4 vCPUs (Intel Xeon).", "r²SCAN+rVV10 single point (20 atoms, 63 k-points, spin-polarised, light settings): 13 s on 16 vCPUs (Intel Xeon).", "r²SCAN+rVV10 relaxation, 2 runs (20 atoms): 33 s (81 k-points, 9 steps) and 34 s (192 k-points, 2 steps) on 16 vCPUs (Intel Xeon).", "r²SCAN+rVV10 single point with band energies (20 atoms, 144 k-points, bands at 70 k-points): 50 s on 16 vCPUs (Intel Xeon).", "r²SCAN+rVV10 single point with density of states (20 atoms, 63 k-points, 504-point k-mesh for the density of states): 50 s on 16 vCPUs (Intel Xeon).", "r²SCAN+rVV10+SOC single point with density of states (20 atoms, 63 k-points, 504-point k-mesh for the density of states): 85 s on 16 vCPUs (Intel Xeon).", "Together these used 77 vCPU-minutes."]}}